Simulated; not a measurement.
{"formula": "Mn3Cr2Ge3O12", "space_group": "Ia-3d", "property": "infrared spectrum", "method": {"name": "r²SCAN+U (U = 1.7 eV on Mn and 1 eV on Cr), from the harmonic vibrations at Γ and the Born charges, with those charges from Berry phases, and with the electronic permittivity in HSE06", "program": "dft", "known_error": "In our tests of r²SCAN on 200 measured infrared and Raman lines of 41 crystals, half of the frequencies were within 1.6% and nine in ten within 7%, soft ones worst, but no intensity was compared with a measurement; none of those tests was on a magnet."}, "notes": ["In our tests HSE06's electronic permittivity was 5% below the measured one in MnO, and 7 to 25% below PBEsol+U's in four oxides.", "By symmetry, the optical modes are 3A1g + 8Eg + 14T2g, seen in Raman spectra alone; 17T1u, seen in infrared spectra alone; and 5A1u + 5A2g + 5A2u + 10Eu + 14T1g + 16T2u, seen in neither.", "Only a few kinds of bond are examined in naming a mode's motion, so it may also stretch others.", "The lines are at their harmonic, transverse frequencies. Stability away from Γ wasn't calculated. Intensities are areas, averaged over directions and for a mole of the formula as it's written. A relative one has the largest as 100, and is null where symmetry forbids the line. Only the main shares of the kinetic energy are given.", "The remaining notes are on the crystal's structure and ground state.", "In our tests on oxides, the gap in r²SCAN with a U missed measured ones by 0.5 eV on average, and was about as often too wide as too narrow.", "r²SCAN+U can choose the wrong magnetic order, or give one to a crystal that really has none."], "caution": "Some of these results are doubtful; see the notes after them.", "structure": {"cell": {"a": 12.048}, "sites": [["Mn", "24c", 0.125, 0, 0.25], ["Cr", "16a", 0, 0, 0], ["Ge", "24d", 0.375, 0, 0.25], ["O", "96h", 0.03, 0.0532, 0.6527]], "relaxed_in": "r²SCAN+U (U = 1.7 eV on Mn and 1 eV on Cr)", "starting_structure": "a measured one from the Crystallography Open Database"}, "values": {"infrared_active_lines": 17, "strongest_line_cm-1": 711, "its_intensity_km_per_mol": 3024, "total_intensity_km_per_mol": 13618, "highest_polar_longitudinal_frequency_cm-1": 824, "lines": [{"frequency_cm-1": 90, "symmetry": "T1u", "relative_intensity": 6, "raman_active": false, "kinetic_energy": "Mn 75%"}, {"frequency_cm-1": 91, "symmetry": "T1u", "relative_intensity": 2, "raman_active": false, "kinetic_energy": "Ge 37%, O 34%, Mn 16%", "motion": "shifts GeO₄ groups"}, {"frequency_cm-1": 95, "symmetry": "T2g", "relative_intensity": null, "raman_active": true, "kinetic_energy": "Mn 86%"}, {"frequency_cm-1": 101, "symmetry": "T2u", "relative_intensity": null, "raman_active": false, "kinetic_energy": "Mn 95%"}, {"frequency_cm-1": 107, "symmetry": "T1g", "relative_intensity": null, "raman_active": false, "kinetic_energy": "Mn 95%"}, {"frequency_cm-1": 115, "symmetry": "T1g", "relative_intensity": null, "raman_active": false, "kinetic_energy": "Mn 90%"}, {"frequency_cm-1": 117, "symmetry": "A2u", "relative_intensity": null, "raman_active": false, "kinetic_energy": "O 51%, Cr 30%, Mn 19%"}, {"frequency_cm-1": 118, "symmetry": "T1u", "relative_intensity": 10, "raman_active": false, "kinetic_energy": "Mn 70%, Ge 19%"}, {"frequency_cm-1": 128, "symmetry": "T2g", "relative_intensity": null, "raman_active": true, "kinetic_energy": "O 56%, Ge 37%", "motion": "shifts GeO₄ groups"}, {"frequency_cm-1": 129, "symmetry": "Eg", "relative_intensity": null, "raman_active": true, "kinetic_energy": "Mn 46%, Ge 37%, O 18%"}, {"frequency_cm-1": 134, "symmetry": "T2u", "relative_intensity": null, "raman_active": false, "kinetic_energy": "Mn 38%, Ge 27%, Cr 20%"}, {"frequency_cm-1": 138, "symmetry": "T1g", "relative_intensity": null, "raman_active": false, "kinetic_energy": "O 56%, Ge 38%", "motion": "shifts GeO₄ groups"}, {"frequency_cm-1": 143, "symmetry": "A2g", "relative_intensity": null, "raman_active": false, "kinetic_energy": "Mn 56%, Ge 30%"}, {"frequency_cm-1": 145, "symmetry": "T2u", "relative_intensity": null, "raman_active": false, "kinetic_energy": "Mn 41%, Ge 30%, O 19%"}, {"frequency_cm-1": 148, "symmetry": "Eu", "relative_intensity": null, "raman_active": false, "kinetic_energy": "Ge 43%, O 34%, Cr 20%", "motion": "shifts GeO₄ groups"}, {"frequency_cm-1": 149, "symmetry": "T2g", "relative_intensity": null, "raman_active": true, "kinetic_energy": "Mn 52%, Ge 27%, O 21%"}, {"frequency_cm-1": 152, "symmetry": "T1u", "relative_intensity": 0, "raman_active": false, "kinetic_energy": "Mn 43%, Ge 30%, O 21%"}, {"frequency_cm-1": 170, "symmetry": "T2g", "relative_intensity": null, "raman_active": true, "kinetic_energy": "Mn 48%, Ge 29%, O 23%"}, {"frequency_cm-1": 170, "symmetry": "T2u", "relative_intensity": null, "raman_active": false, "kinetic_energy": "Ge 61%, O 21%", "motion": "shifts GeO₄ groups"}, {"frequency_cm-1": 182, "symmetry": "T1u", "relative_intensity": 2, "raman_active": false, "kinetic_energy": "O 44%, Cr 25%, Ge 16%"}, {"frequency_cm-1": 184, "symmetry": "T1g", "relative_intensity": null, "raman_active": false, "kinetic_energy": "Ge 66%, O 29%", "motion": "shifts GeO₄ groups"}, {"frequency_cm-1": 205, "symmetry": "Eu", "relative_intensity": null, "raman_active": false, "kinetic_energy": "Mn 85%"}, {"frequency_cm-1": 214, "symmetry": "T2u", "relative_intensity": null, "raman_active": false, "kinetic_energy": "O 73%, Cr 26%", "motion": "turns GeO₄ groups"}, {"frequency_cm-1": 216, "symmetry": "A2u", "relative_intensity": null, "raman_active": false, "kinetic_energy": "Mn 79%, O 18%"}, {"frequency_cm-1": 220, "symmetry": "T1g", "relative_intensity": null, "raman_active": false, "kinetic_energy": "Mn 88%"}, {"frequency_cm-1": 228, "symmetry": "T2g", "relative_intensity": null, "raman_active": true, "kinetic_energy": "Ge 63%, O 36%", "motion": "shifts GeO₄ groups"}, {"frequency_cm-1": 233, "symmetry": "T1g", "relative_intensity": null, "raman_active": false, "kinetic_energy": "O 58%, Ge 36%"}, {"frequency_cm-1": 236, "symmetry": "T1u", "relative_intensity": 45, "raman_active": false, "kinetic_energy": "O 40%, Mn 29%, Ge 24%"}, {"frequency_cm-1": 238, "symmetry": "A1u", "relative_intensity": null, "raman_active": false, "kinetic_energy": "Cr 44%, O 39%, Ge 17%"}, {"frequency_cm-1": 242, "symmetry": "T2u", "relative_intensity": null, "raman_active": false, "kinetic_energy": "O 44%, Cr 42%"}, {"frequency_cm-1": 243, "symmetry": "T1u", "relative_intensity": 2, "raman_active": false, "kinetic_energy": "O 64%, Ge 16%"}, {"frequency_cm-1": 244, "symmetry": "A2g", "relative_intensity": null, "raman_active": false, "kinetic_energy": "O 50%, Mn 34%, Ge 16%"}, {"frequency_cm-1": 244, "symmetry": "T2g", "relative_intensity": null, "raman_active": true, "kinetic_energy": "O 56%, Ge 42%"}, {"frequency_cm-1": 249, "symmetry": "A1u", "relative_intensity": null, "raman_active": false, "kinetic_energy": "Ge 57%, Cr 22%, O 20%", "motion": "shifts GeO₄ groups"}, {"frequency_cm-1": 256, "symmetry": "Eg", "relative_intensity": null, "raman_active": true, "kinetic_energy": "Mn 52%, O 27%, Ge 21%"}, {"frequency_cm-1": 261, "symmetry": "T1g", "relative_intensity": null, "raman_active": false, "kinetic_energy": "O 93%", "motion": "turns GeO₄ groups"}, {"frequency_cm-1": 265, "symmetry": "T2u", "relative_intensity": null, "raman_active": false, "kinetic_energy": "O 61%, Cr 29%"}, {"frequency_cm-1": 269, "symmetry": "Eu", "relative_intensity": null, "raman_active": false, "kinetic_energy": "Cr 48%, O 45%"}, {"frequency_cm-1": 284, "symmetry": "T1u", "relative_intensity": 27, "raman_active": false, "kinetic_energy": "O 60%, Ge 18%, Cr 16%"}, {"frequency_cm-1": 285, "symmetry": "Eu", "relative_intensity": null, "raman_active": false, "kinetic_energy": "O 65%, Cr 16%", "motion": "bends GeO₄ groups"}, {"frequency_cm-1": 293, "symmetry": "A1g", "relative_intensity": null, "raman_active": true, "kinetic_energy": "O 100%"}, {"frequency_cm-1": 301, "symmetry": "T2u", "relative_intensity": null, "raman_active": false, "kinetic_energy": "O 63%, Cr 21%, Ge 15%"}, {"frequency_cm-1": 304, "symmetry": "Eg", "relative_intensity": null, "raman_active": true, "kinetic_energy": "O 98%", "motion": "bends GeO₄ groups"}, {"frequency_cm-1": 305, "symmetry": "T1u", "relative_intensity": 4, "raman_active": false, "kinetic_energy": "O 50%, Cr 35%"}, {"frequency_cm-1": 306, "symmetry": "T1g", "relative_intensity": null, "raman_active": false, "kinetic_energy": "O 95%"}, {"frequency_cm-1": 310, "symmetry": "A2u", "relative_intensity": null, "raman_active": false, "kinetic_energy": "O 92%", "motion": "bends GeO₄ groups"}, {"frequency_cm-1": 318, "symmetry": "A2g", "relative_intensity": null, "raman_active": false, "kinetic_energy": "O 65%, Ge 25%", "motion": "bends GeO₄ groups"}, {"frequency_cm-1": 318, "symmetry": "T2g", "relative_intensity": null, "raman_active": true, "kinetic_energy": "O 88%", "motion": "turns GeO₄ groups"}, {"frequency_cm-1": 324, "symmetry": "Eg", "relative_intensity": null, "raman_active": true, "kinetic_energy": "O 100%", "motion": "turns GeO₄ groups"}, {"frequency_cm-1": 337, "symmetry": "Eu", "relative_intensity": null, "raman_active": false, "kinetic_energy": "O 54%, Cr 45%"}, {"frequency_cm-1": 349, "symmetry": "T1u", "relative_intensity": 8, "raman_active": false, "kinetic_energy": "Cr 49%, O 33%"}, {"frequency_cm-1": 362, "symmetry": "A1u", "relative_intensity": null, "raman_active": false, "kinetic_energy": "O 90%", "motion": "bends GeO₄ groups"}, {"frequency_cm-1": 365, "symmetry": "T2u", "relative_intensity": null, "raman_active": false, "kinetic_energy": "O 56%, Cr 43%"}, {"frequency_cm-1": 368, "symmetry": "T2g", "relative_intensity": null, "raman_active": true, "kinetic_energy": "O 77%, Ge 23%", "motion": "bends GeO₄ groups"}, {"frequency_cm-1": 378, "symmetry": "T1u", "relative_intensity": 58, "raman_active": false, "kinetic_energy": "O 80%, Cr 17%", "motion": "bends GeO₄ groups"}, {"frequency_cm-1": 396, "symmetry": "T1g", "relative_intensity": null, "raman_active": false, "kinetic_energy": "O 88%", "motion": "bends GeO₄ groups"}, {"frequency_cm-1": 407, "symmetry": "T2u", "relative_intensity": null, "raman_active": false, "kinetic_energy": "O 77%, Cr 21%", "motion": "bends GeO₄ groups"}, {"frequency_cm-1": 413, "symmetry": "T2g", "relative_intensity": null, "raman_active": true, "kinetic_energy": "O 91%", "motion": "bends GeO₄ groups"}, {"frequency_cm-1": 415, "symmetry": "Eu", "relative_intensity": null, "raman_active": false, "kinetic_energy": "O 62%, Cr 29%", "motion": "stretches Cr–O"}, {"frequency_cm-1": 417, "symmetry": "Eg", "relative_intensity": null, "raman_active": true, "kinetic_energy": "O 87%", "motion": "bends GeO₄ groups"}, {"frequency_cm-1": 420, "symmetry": "T1g", "relative_intensity": null, "raman_active": false, "kinetic_energy": "O 99%"}, {"frequency_cm-1": 423, "symmetry": "T1u", "relative_intensity": 0, "raman_active": false, "kinetic_energy": "O 52%, Cr 36%", "motion": "stretches Cr–O"}, {"frequency_cm-1": 424, "symmetry": "T2u", "relative_intensity": null, "raman_active": false, "kinetic_energy": "O 60%, Cr 29%"}, {"frequency_cm-1": 441, "symmetry": "Eu", "relative_intensity": null, "raman_active": false, "kinetic_energy": "O 91%", "motion": "bends GeO₄ groups"}, {"frequency_cm-1": 444, "symmetry": "A2g", "relative_intensity": null, "raman_active": false, "kinetic_energy": "O 84%, Ge 16%", "motion": "bends GeO₄ groups"}, {"frequency_cm-1": 447, "symmetry": "A2u", "relative_intensity": null, "raman_active": false, "kinetic_energy": "Cr 58%, O 41%", "motion": "stretches Cr–O"}, {"frequency_cm-1": 475, "symmetry": "T1g", "relative_intensity": null, "raman_active": false, "kinetic_energy": "O 90%", "motion": "bends GeO₄ groups"}, {"frequency_cm-1": 480, "symmetry": "T1u", "relative_intensity": 73, "raman_active": false, "kinetic_energy": "O 53%, Cr 39%", "motion": "stretches Cr–O"}, {"frequency_cm-1": 489, "symmetry": "Eg", "relative_intensity": null, "raman_active": true, "kinetic_energy": "O 87%", "motion": "bends GeO₄ groups"}, {"frequency_cm-1": 495, "symmetry": "A1g", "relative_intensity": null, "raman_active": true, "kinetic_energy": "O 100%"}, {"frequency_cm-1": 499, "symmetry": "T2g", "relative_intensity": null, "raman_active": true, "kinetic_energy": "O 94%", "motion": "bends GeO₄ groups"}, {"frequency_cm-1": 502, "symmetry": "Eu", "relative_intensity": null, "raman_active": false, "kinetic_energy": "O 67%, Cr 19%"}, {"frequency_cm-1": 503, "symmetry": "T2u", "relative_intensity": null, "raman_active": false, "kinetic_energy": "O 75%, Cr 16%", "motion": "stretches Cr–O"}, {"frequency_cm-1": 512, "symmetry": "T1u", "relative_intensity": 3, "raman_active": false, "kinetic_energy": "O 64%, Cr 19%, Ge 15%", "motion": "bends GeO₄ groups"}, {"frequency_cm-1": 520, "symmetry": "T2g", "relative_intensity": null, "raman_active": true, "kinetic_energy": "O 89%", "motion": "bends GeO₄ groups"}, {"frequency_cm-1": 541, "symmetry": "T2u", "relative_intensity": null, "raman_active": false, "kinetic_energy": "O 67%, Cr 29%", "motion": "stretches Cr–O"}, {"frequency_cm-1": 598, "symmetry": "A1u", "relative_intensity": null, "raman_active": false, "kinetic_energy": "O 67%, Cr 26%", "motion": "bends GeO₄ groups"}, {"frequency_cm-1": 687, "symmetry": "T1u", "relative_intensity": 84, "raman_active": false, "kinetic_energy": "O 85%", "motion": "stretches Ge–O antisymmetrically"}, {"frequency_cm-1": 695, "symmetry": "T2u", "relative_intensity": null, "raman_active": false, "kinetic_energy": "O 85%", "motion": "stretches Ge–O antisymmetrically"}, {"frequency_cm-1": 711, "symmetry": "T1g", "relative_intensity": null, "raman_active": false, "kinetic_energy": "O 87%", "motion": "stretches Ge–O antisymmetrically"}, {"frequency_cm-1": 711, "symmetry": "T1u", "relative_intensity": 100, "raman_active": false, "kinetic_energy": "O 87%", "motion": "stretches Ge–O antisymmetrically"}, {"frequency_cm-1": 717, "symmetry": "T2g", "relative_intensity": null, "raman_active": true, "kinetic_energy": "O 87%", "motion": "stretches Ge–O antisymmetrically"}, {"frequency_cm-1": 729, "symmetry": "T2u", "relative_intensity": null, "raman_active": false, "kinetic_energy": "O 86%", "motion": "stretches Ge–O antisymmetrically"}, {"frequency_cm-1": 739, "symmetry": "Eu", "relative_intensity": null, "raman_active": false, "kinetic_energy": "O 83%, Ge 16%", "motion": "stretches Ge–O antisymmetrically"}, {"frequency_cm-1": 742, "symmetry": "T2g", "relative_intensity": null, "raman_active": true, "kinetic_energy": "O 86%", "motion": "stretches Ge–O antisymmetrically"}, {"frequency_cm-1": 759, "symmetry": "T1u", "relative_intensity": 26, "raman_active": false, "kinetic_energy": "O 85%", "motion": "stretches Ge–O antisymmetrically"}, {"frequency_cm-1": 766, "symmetry": "Eg", "relative_intensity": null, "raman_active": true, "kinetic_energy": "O 84%, Ge 16%", "motion": "stretches Ge–O antisymmetrically"}, {"frequency_cm-1": 774, "symmetry": "T1g", "relative_intensity": null, "raman_active": false, "kinetic_energy": "O 92%", "motion": "stretches Ge–O"}, {"frequency_cm-1": 780, "symmetry": "Eg", "relative_intensity": null, "raman_active": true, "kinetic_energy": "O 100%", "motion": "stretches Ge–O symmetrically"}, {"frequency_cm-1": 792, "symmetry": "A2u", "relative_intensity": null, "raman_active": false, "kinetic_energy": "O 98%", "motion": "stretches Ge–O symmetrically"}, {"frequency_cm-1": 794, "symmetry": "A1u", "relative_intensity": null, "raman_active": false, "kinetic_energy": "O 83%, Ge 17%", "motion": "stretches Ge–O antisymmetrically"}, {"frequency_cm-1": 797, "symmetry": "Eu", "relative_intensity": null, "raman_active": false, "kinetic_energy": "O 95%", "motion": "stretches Ge–O symmetrically"}, {"frequency_cm-1": 797, "symmetry": "T2u", "relative_intensity": null, "raman_active": false, "kinetic_energy": "O 96%", "motion": "stretches Ge–O symmetrically"}, {"frequency_cm-1": 806, "symmetry": "T1g", "relative_intensity": null, "raman_active": false, "kinetic_energy": "O 96%", "motion": "stretches Ge–O"}, {"frequency_cm-1": 816, "symmetry": "A1g", "relative_intensity": null, "raman_active": true, "kinetic_energy": "O 100%", "motion": "stretches Ge–O symmetrically"}, {"frequency_cm-1": 835, "symmetry": "A2g", "relative_intensity": null, "raman_active": false, "kinetic_energy": "O 86%", "motion": "stretches Ge–O antisymmetrically"}, {"frequency_cm-1": 845, "symmetry": "T2g", "relative_intensity": null, "raman_active": true, "kinetic_energy": "O 86%", "motion": "stretches Ge–O antisymmetrically"}]}, "ground_state": {"method": "r²SCAN+U", "program": "dft", "energy_above_hull_meV_per_atom": 10, "magnetic_order": "ferromagnetic"}, "notes_on_the_results": {"notes": ["The second strongest line, at 687 cm⁻¹, is 84% as strong as the strongest, so a small error could make them change places.", "The Born charges, as means over directions and each element's atoms, are 2.54 for Mn, 3.27 for Cr, 3.45 for Ge and −2.04 for O. A line's dipole needn't follow from the mean Born charges, since their principal values run from −2.88 to −1.58 for O. A flat surface's strongest phonon polariton, at which the permittivity is −1, lies at 801 cm⁻¹."]}, "run_times": {"this_property": ["r²SCAN+U finite-difference Γ-point phonons with their ground state (80 atoms, 3×3×3 k-mesh, spin-polarised): 21 min on 16 vCPUs (AMD EPYC).", "r²SCAN+U single point with Berry-phase polarisation, 12 runs (80 atoms, 3×3×3 k-mesh, spin-polarised): 35 s to 3.2 min each on 16 vCPUs (AMD EPYC), summing to 28 min.", "HSE06 single point (80 atoms, 2×2×2 k-mesh, spin-polarised): 1.8 min on 16 vCPUs (AMD EPYC).", "HSE06 DFPT permittivity and Born charges with their ground state (80 atoms, 2×2×2 k-mesh, further k-points of its own for the field's response, spin-polarised): 16 min on 32 vCPUs (AMD EPYC).", "Together these used 22 vCPU-hours."]}}